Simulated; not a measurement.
{"formula": "CoSe2", "space_group": "Pa-3", "property": "sound speeds, the Debye temperature, and rough estimates of the thermal conductivity", "method": {"name": "Christoffel's equation for sound, starting from the crystal as relaxed in BLYP", "program": "dft", "run_in": "BLYP", "by_quantity": ["Debye temperature, longitudinal speed of sound, transverse speed of sound: BLYP, from the elastic constants"], "in_general": "The elastic constants, from strained cells in the ground state's own method, give the speeds and the Debye temperature. Cahill's model gives the conductivity of a glass, and Slack's formula a rough one for the crystal, with no scattering calculated and the anharmonicity guessed from Poisson's ratio. In our test on 51 measured crystals, with r²SCAN's elastic constants, Slack's was typically off by a factor of 2.6, either way. The ground state's own program gives the stresses. Our own scripts fit the elastic constants to them, and apply the published formulas.", "caveats": ["The ground state's runs didn't search the filling of the open d or f shell, so a state of lower energy, perhaps with a gap, may have been missed."]}, "values": {"longitudinal_sound_speed_of_a_polycrystal_in_km/s": 4.48, "shear_sound_speed_of_a_polycrystal_in_km/s": 2.6, "Debye_mean_of_the_sound_speeds_in_km/s": 2.88, "highest_sound_speed_in_any_direction_in_km/s": 4.49, "lowest_sound_speed_in_any_direction_in_km/s": 2.56, "acoustic_impedance_of_a_polycrystal_in_MRayl": 29.5, "Debye_temperature_from_the_elastic_constants_in_K": 326, "least_lattice_thermal_conductivity_at_300_K_by_Cahill's_model_in_W/(m_K)": 0.72, "lattice_thermal_conductivity_at_300_K_by_Slack's_formula_in_W/(m_K)": null}, "structure": {"cell": {"a": 6.025}, "sites": [["Co", "4a", 0, 0, 0], ["Se", "8c", 0.3785, 0.3785, 0.3785]], "relaxed_in": "BLYP", "starting_structure": "a measured one from the Crystallography Open Database"}, "notes_on_the_results": {"notes": ["Sound, from the elastic constants by the DFT code's BLYP: in a polycrystal 4.48 km/s lengthwise and 2.60 in shear, from a bulk modulus of 72.7 GPa, a shear modulus of 44.4 GPa and a density of 6.59 g/cm³. Its acoustic impedance is 29.5 MRayl.", "The three waves' speeds in km/s are 4.45, 2.62 and 2.62 along a. Over all directions they range from 2.56 to 4.49.", "Debye temperature: 326 K, from a mean speed of 2.88 km/s, which is over the single crystal's directions and weights the slowest waves most.", "Cahill's model gives 0.72 W/(m K) at 300 K for the conductivity that its lattice would have as a glass, which is roughly the least that it could have.", "In BLYP it is a metal, whose electrons carry and scatter heat, so Slack's estimate is left out."]}, "run_times": {"this_calculation": ["BLYP relaxation in a fixed cell for the elastic constants, 3 runs (12 atoms, 11×11×11 k-mesh, spin-polarised): from 94 s (3 steps) to 3.7 min (4 steps) on 16 vCPUs, summing to 8.9 min."]}}